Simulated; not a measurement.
{"formula": "BaGa2Al2", "space_group": "I4/mmm", "property": "orbital make-up of the electronic states", "method": {"name": "r²SCAN, with Löwdin's projections of the states", "program": "our DFT code", "known_error": "In our tests on 61 crystals, our DFT code and VASP agreed within 0.05 eV on a centre and 1 point on a share nine times in ten, but another choice of orbitals often changes a share by 10 to 60% of itself, and typically moves a centre by 0.1 eV, or by 0.3 for an early metal's d and 0.7 for a metal's p."}, "notes": ["Our DFT code projects the states on free atoms' orbitals, made orthogonal by Löwdin's method, and our own script averages over energy, so counts and shares are approximate.", "A shell's centre is the mean energy of the middle 80% of its filled states, over all its element's atoms, and its marks are the means around their 10% and 90% points. Its count includes its share of the bonds, so a formally empty shell has one too.", "Energies are from the Fermi level, and states are counted down to −17 eV. A shell may have gaps between its marks, so its centre is a mean and needn't be a level. Weight in a distant band can pull a mark far out, and the centre too.", "Densities of states are of both spins, and are converged to about 5%, except beside narrow peaks and in dips. Those at the Fermi level are averaged over about 0.1 eV, so beside a steep edge they take in its tail.", "The rest of the states lies in shells that aren't named, such as most elements' outer s, or in no orbital, as between the atoms. Most metals' empty p shells aren't projected on, so their neighbours' counts and shares take in part of that weight.", "The empty d shell of Ba is projected on for the shares, and not for the counts.", "The d shell of Ba is wide enough to take in part of the neighbours' states, so its weight at the Fermi level can be too high.", "These states are calculated without spin–orbit coupling, which would split Ba 5p."], "caution": "The crystal's structure or ground state is in some doubt; see the notes after the results.", "structure": {"cell": {"a": 4.607, "c": 10.885}, "sites": [["Ba", "2a", 0, 0, 0], ["Ga", "4d", 0, 0.5, 0.25], ["Al", "4e", 0, 0, 0.3759]], "relaxed_in": "r²SCAN", "starting_structure": "a calculated one from the Alexandria database"}, "values": {"filled_shells": {"Ba 5p": {"electrons_per_atom": 5.9, "centre_eV": -13.58, "lower_mark_eV": -13.7, "upper_mark_eV": -12.3}, "Ga 4s": {"electrons_per_atom": 1.2, "centre_eV": -6.18, "lower_mark_eV": -8.9, "upper_mark_eV": -2.1}, "Ga 4p": {"electrons_per_atom": 2.3, "centre_eV": -2.92, "lower_mark_eV": -7.7, "upper_mark_eV": -0.7}, "Al 3p": {"electrons_per_atom": 2.3, "centre_eV": -2.98, "lower_mark_eV": -8.3, "upper_mark_eV": -0.7}}, "states_at_the_fermi_level_per_eV_per_atom": 0.29, "mean_states_per_eV_per_atom_in_ranges_from_the_fermi_level": {"−1.5 to 0 eV": 0.43, "−0.3 to 0 eV": 0.25, "0 to 0.3 eV": 0.28, "0 to 1.5 eV": 0.34}, "shares_at_the_fermi_level_percent": {"Ga 4p": 37, "Al 3p": 33, "Ba 5d": 15, "Ga 4s": 10, "the rest": 5}, "states_at_the_fermi_level_per_eV_per_atom_of_its_element": {"Ba 5d": 0.21, "Ga 4s": 0.072, "Ga 4p": 0.26, "Al 3p": 0.24}}, "ground_state": {"method": "r²SCAN", "program": "our DFT code", "energy_above_hull_meV_per_atom": 42, "magnetic_order": "none"}, "notes_on_the_results": {"notes": ["Within 1.5 eV of the Fermi level the density of states, per eV and atom and averaged over about 0.1 eV, is highest (0.78) at +1.45 eV. Within 1.5 eV of the Fermi level it is lowest (0.19) at +0.55 eV.", "The remaining notes are on the crystal's structure and ground state.", "The crystal lies 42 meV per atom above another structure of this formula, one from the Materials Project in space group I4/mmm too but with its atoms arranged differently."]}, "run_times": {"this_property": ["Our DFT code, r²SCAN single point with density of states, 2 runs (5 atoms, 9×9×9 k-mesh, 16×16×16 k-mesh for the density of states): 19 s each on 4 vCPUs (AMD EPYC).", "Of these, the runs added for the analysis of the shells (methods run: r²SCAN) used 76 vCPU-seconds.", "Of these, the runs added for the analysis of the Fermi level (methods run: r²SCAN) used 76 vCPU-seconds.", "A calculation may also rest on runs that weren't added for it."]}}